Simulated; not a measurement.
{"property": "core-level binding energies and their shifts (XPS)", "surface": "amorphous HfO₂ with 6.7 OH per nm²", "species": "BuSH (butanethiol), adsorbed whole. Its S is bonded to 1 Hf of the surface.", "structure_from": "r²SCAN+rVV10 in our DFT code relaxed it, after a search with a learned potential. It's the lowest structure found in which the adsorbate stays whole, and its reactions, which may lead lower, weren't searched for. In that functional it lies at -1.09 eV from the clean slab and the free adsorbate.", "series": ["Core levels after adsorption of H2S and the thiols, RSH, on amorphous HfO₂ with 6.7 OH per nm², changing the group R", "Core levels after adsorption of butyl compounds, BuX, on amorphous HfO₂ with 6.7 OH per nm², changing the head group X"], "slab": "The slab was cut from a glass that the learned potential PET-MAD-S 1.6 quenched from the melt, and that r²SCAN+rVV10 relaxed to zero stress. Its lower part is held, and carries three split water molecules. That potential placed the water, and annealed the slab, and r²SCAN+rVV10 then chose among several forms. Here its cell has 63 O, 28 Hf, 24 H, 4 C and S in all, on 1.19 nm², which makes 0.84 of the added species per nm². This is one patch of 1.2 nm² of one glass, whose sites differ from each other and from other patches'.", "definition": "A binding energy is the energy that takes one electron out of that atom's core shell, with the other electrons relaxed and the nuclei held, as in the main line of an X-ray photoelectron spectrum (XPS). It counts from the clean face's vacuum level, with the substrate's own lines held where they are on the clean face, as spectra are aligned in practice. A measured spectrum counts from the sample's Fermi level, and so lies several eV lower, so it's the distances between the lines here, the substrate's included, that compare with one. A shift is this line less the other, so that a positive one is a higher binding energy. Its initial-state part is the change in the depth of the shell's Kohn–Sham level without a hole, and its final-state part is the rest, which is negative where the hole is better screened. Satellites, multiplets and vibrations are left out.", "method": "Plane-wave PAW DFT in VASP 6.6.1, in r²SCAN, HSE06 and PBEsol, all on that one structure, with a cutoff of 450 eV, real-space projectors, Gaussian smearing of 0.05 eV, the Γ point, and the Coulomb kernel cut off across the vacuum. The PAW files are O, Hf_sv_GW, H, C and S_GW. Each energy is the difference of two self-consistent total energies, with and without the hole (ΔSCF). The hole is spherical and has no spin, and the rest of the core is frozen. The runs have no spin. The electron leaves the slab. Our own classical correction turns the thin slab, with a hole in every cell, into a thick solid with one hole. It treats the hole as a charge in a layered dielectric (after Komsa and Pasquarello, Phys. Rev. Lett. 110, 095505, 2013), whose permittivity is the slab's own answer to a field in r²SCAN. With a hole the bands' fillings are held, with few or no empty bands, so VASP's warnings of too few bands and of their order are expected. The energy is minimised until a step gains under 3 meV, or for at most 16 steps (twice, if those still gain over 30), in PBEsol from the ground state's orbitals, and then in each other functional from the last one's. That aims at the state which grows out of the ground state, though where the hole pulls an empty level down, electrons can drift into it. Charges are Bader's, from critic2, and count the hole's own. They're only a rough guide to a shift, since a hole makes its atom's basin swell, and the border between two atoms of one element moves easily. So a species' gain of Bader electrons overstates what the hole draws from the slab, most of all where its atom is bonded to the surface. A bond here is a distance within about 0.4 Å of the sum of two covalent radii.", "scale": "The calculation gives only differences, so each functional is made to match one measured line of each element, which no shift depends on: S 2p3/2 at 170.2 eV in H2S gas (as given by Jolly, 1980); C 1s at 290.84 eV in CH4 gas (as given by Wang and Chong, 2025); Hf 4f7/2 at 14.2 eV from the Fermi level in hafnium (as given by the X-Ray Data Booklet), with HSE06 made to match r²SCAN on HfCl4 gas instead; O 1s at 539.9 eV in H2O gas (as given by Ozaki et al., 2016). ", "known_errors": "Our lab check was on OH, water and small molecules on oxides, half of them on TiO₂. r²SCAN missed 14 measured shifts between two lines of one element in one sample by 0.30 eV on average, or 11% of their mean size (HSE06 by 0.31 eV and PBEsol by 0.29 eV), and by 1.1 at most, and had the right sign in 14 of the 14 of 0.2 eV or more. It missed 4 distances between lines of unlike elements by 0.34 eV on average, or 0.16% (HSE06 by 0.26 eV and PBEsol by 0.53 eV), and by 0.5 at most. That met our own marks. It had no case like this one, with such a species on this sort of substrate, so these values' errors may be larger. A transition metal's own line in a compound is less sure: r²SCAN missed 6 measured shifts of Ti, Cr, Fe and Co between gases by 0.45 eV on average, or 18% (HSE06 by 0.30 eV). The scale of Hf is set in a metallic crystal, and carries over to other materials less well. On such scales r²SCAN's binding energies of gases were off from measurements by -0.1 to +0.1 eV for Sn, -1.2 to -0.3 eV for Ti, -1.1 to -0.3 eV for Cr, +0.3 to +0.4 eV for Fe and +0.2 to +0.9 eV for Co (at most 0.3%), and no other element was tested. A distance between such a line and another element's has that error too, and shifts between like compounds should be surer. On the molecules by which we chose the PAW files, r²SCAN's shifts differed on average from those of all-electron PySCF, whose whole core relaxes, by 0.29 eV for S (6%; 6 molecules; 0.05 eV in the final-state part alone), 0.05 eV for C (1%; 10 molecules; 0.03 eV in the final-state part alone), 0.04 eV for Hf (2%; 3 molecules; 0.25 eV in the final-state part alone) and 0.03 eV for O (2%; 8 molecules; 0.05 eV in the final-state part alone). In tests on a few insulators and semiconductors, a line moved by 0.03 eV on average and 0.16 at most with the holes twice as far apart, at the same coverage (21 holes, in PBEsol); by 0.03 eV on average and 0.10 at most with a thicker slab (9 holes, in PBEsol); by 0.01 eV on average and 0.08 at most with a finer k-mesh (15 holes, in PBEsol); by 0.03 eV on average and 0.13 at most with a cutoff of 600 eV and exact projectors (9 holes, in r²SCAN). Between our thin slabs of one compound, the distance of the substrate's own lines from each other varies by up to about 0.4 eV (0.7 in SrTiO₃). No shift of a surface species from a free molecule was checked against measurements, and such a one also has the error of the face's vacuum level. The lines are for this coverage, and include the field of the species in the other cells. In three PBEsol tests outside metals, a quarter of the coverage moved a line by 0.14 to 0.37 eV, or 14 to 27% of the species' change to the vacuum level. A line also depends on its structure: bonds 0.02 Å shorter moved one molecule's Hf 4f by 0.22 eV.", "substrate": {"about": "Its own lines are of a hole on one atom near the clean slab's middle, which is only 6 Å under its outermost atoms, moved by their initial-state shifts to the mean of that element's atoms there.", "binding_energy_eV": {"Hf 4f7/2": {"r²SCAN": 20.53, "HSE06": 20.5, "PBEsol": 20.19}, "O 1s": {"r²SCAN": 534.35, "HSE06": 534.35, "PBEsol": 534.51}}, "standard_deviation_of_those_atoms'_levels_in_r²SCAN_eV": {"Hf": 0.2, "O": 0.3}, "electronic_permittivity_in_the_slab's_middle_in_r²SCAN": 4.4, "change_of_the_vacuum_level_from_the_clean_face's_in_r²SCAN_eV": -0.08}, "lines": [{"line": "S 2p3/2", "atom": "S1", "which_is": "S in BuSH, bonded to H and C, and to Hf of the surface", "atoms_like_it_with_itself": 1, "bond_lengths_ang": {"H": [1.35], "C": [1.83], "surface Hf": [2.99]}, "height_over_the_clean_face's_outermost_heavy_atom_ang": -1.0, "binding_energy_eV": {"r²SCAN": 168.19, "HSE06": 168.25, "PBEsol": 168.13}, "shifts": [{"from": "free BuSH's S bonded to H and C", "eV": {"r²SCAN": -0.86, "HSE06": -0.82, "PBEsol": -0.96}, "initial-state_part_in_r²SCAN_eV": 0.67, "final-state_part_in_r²SCAN_eV": -1.53}], "in_r²SCAN": {"bader_charge_without_and_with_the_hole_e": [-0.09, -0.09], "species'_gain_of_bader_electrons_with_the_hole": 0.17, "correction_for_the_hole's_images_already_included_eV": 2.69}}, {"line": "C 1s", "atom": "C2", "which_is": "C in BuSH, bonded to 2 H, C and S", "atoms_like_it_with_itself": 1, "bond_lengths_ang": {"H": [1.09, 1.09], "C": [1.52], "S": [1.83]}, "height_over_the_clean_face's_outermost_heavy_atom_ang": -0.8, "binding_energy_eV": {"r²SCAN": 290.21, "HSE06": 290.28, "PBEsol": 290.14}, "shifts": [{"from": "free BuSH's C bonded to 2 H, C and S", "eV": {"r²SCAN": -1.07, "HSE06": -1.03, "PBEsol": -1.19}, "initial-state_part_in_r²SCAN_eV": 0.3, "final-state_part_in_r²SCAN_eV": -1.37}], "in_r²SCAN": {"bader_charge_without_and_with_the_hole_e": [-0.09, -1.09], "species'_gain_of_bader_electrons_with_the_hole": 0.14, "correction_for_the_hole's_images_already_included_eV": 2.73}}, {"line": "C 1s", "atom": "C3", "which_is": "C in BuSH, bonded to 2 H and 2 C", "atoms_like_it_with_itself": 1, "bond_lengths_ang": {"H": [1.09, 1.1], "C": [1.52, 1.52]}, "height_over_the_clean_face's_outermost_heavy_atom_ang": 0.0, "binding_energy_eV": {"r²SCAN": 289.37, "HSE06": 289.4, "PBEsol": 289.35}, "shifts": [{"from": "free BuSH's C bonded to 2 H and 2 C (the one at 290.70 eV in r²SCAN, 1.52 and 1.53 Å from its heavy neighbours)", "eV": {"r²SCAN": -1.33, "HSE06": -1.31, "PBEsol": -1.4}, "initial-state_part_in_r²SCAN_eV": -0.23, "final-state_part_in_r²SCAN_eV": -1.1}], "in_r²SCAN": {"bader_charge_without_and_with_the_hole_e": [0.04, -1.08], "species'_gain_of_bader_electrons_with_the_hole": 0.08, "correction_for_the_hole's_images_already_included_eV": 2.89}}, {"line": "C 1s", "atom": "C4", "which_is": "C in BuSH, bonded to 2 H and 2 C", "atoms_like_it_with_itself": 1, "bond_lengths_ang": {"H": [1.1, 1.1], "C": [1.52, 1.52]}, "height_over_the_clean_face's_outermost_heavy_atom_ang": 0.3, "binding_energy_eV": {"r²SCAN": 289.74, "HSE06": 289.77, "PBEsol": 289.71}, "shifts": [{"from": "free BuSH's C bonded to 2 H and 2 C (the one at 290.65 eV in r²SCAN, 1.52 and 1.53 Å from its heavy neighbours)", "eV": {"r²SCAN": -0.91, "HSE06": -0.89, "PBEsol": -0.99}, "initial-state_part_in_r²SCAN_eV": 0.13, "final-state_part_in_r²SCAN_eV": -1.04}], "in_r²SCAN": {"bader_charge_without_and_with_the_hole_e": [0.07, -1.07], "species'_gain_of_bader_electrons_with_the_hole": 0.1, "correction_for_the_hole's_images_already_included_eV": 2.91}}, {"line": "C 1s", "atom": "C5", "which_is": "C in BuSH, bonded to 3 H and C", "atoms_like_it_with_itself": 1, "bond_lengths_ang": {"H": [1.09, 1.09, 1.09], "C": [1.52]}, "height_over_the_clean_face's_outermost_heavy_atom_ang": 1.0, "binding_energy_eV": {"r²SCAN": 289.65, "HSE06": 289.68, "PBEsol": 289.62}, "shifts": [{"from": "free BuSH's C bonded to 3 H and C", "eV": {"r²SCAN": -0.99, "HSE06": -0.97, "PBEsol": -1.05}, "initial-state_part_in_r²SCAN_eV": -0.05, "final-state_part_in_r²SCAN_eV": -0.94}], "in_r²SCAN": {"bader_charge_without_and_with_the_hole_e": [-0.05, -1.12], "species'_gain_of_bader_electrons_with_the_hole": 0.06, "correction_for_the_hole's_images_already_included_eV": 3.05}}, {"line": "Hf 4f7/2", "atom": "Hf6", "which_is": "surface Hf bonded to 6 O, and to S of the species", "atoms_like_it_with_itself": 1, "bond_lengths_ang": {"O": [1.99, 2.07, 2.07, 2.11, 2.21, 2.26], "species S": [2.99]}, "height_over_the_clean_face's_outermost_heavy_atom_ang": -3.3, "binding_energy_eV": {"r²SCAN": 20.73, "HSE06": 20.72, "PBEsol": 20.37}, "shifts": [{"from": "the substrate's own line", "eV": {"r²SCAN": 0.2, "HSE06": 0.22, "PBEsol": 0.18}, "initial-state_part_in_r²SCAN_eV": 0.17, "final-state_part_in_r²SCAN_eV": 0.03}], "in_r²SCAN": {"bader_charge_without_and_with_the_hole_e": [2.6, 2.72], "correction_for_the_hole's_images_already_included_eV": 2.44}}], "agreement_of_the_functionals": {"shifts_whose_sign_they_agree_on": 6, "shifts_whose_sign_they_disagree_on": 0, "their_mean_span": "0.10 eV, or 11% of the shifts' mean size"}, "clean_face's_top_atoms'_binding_energies_in_r²SCAN_eV": ["Hf bonded to 6 O, 3.3 Å deep: 20.79", "Hf bonded to 7 O, 3.3 Å deep: 20.74"], "structure": {"about": "In Å, with z along the outward normal. The atoms with lines are numbered, and the rest of the species and the slab's nearest atoms follow.", "cell_ang": [[11.045, 0.0, 0.0], [-0.301, 10.819, 0.0], [0.0, 0.0, 25.0]], "atoms": ["S1 0.00 0.00 0.00", "C2 1.79 0.34 0.20", "C3 2.44 -2.01 0.93", "C4 2.42 -0.53 1.28", "C5 3.22 -2.84 1.94", "Hf6 -0.62 -1.80 -2.30", "H 4.25 -2.47 2.04", "H 2.77 -2.78 2.94", "H 3.26 -3.88 1.65", "H 1.42 -2.40 0.86", "H 2.87 -2.14 -0.06", "H 1.92 -0.36 2.24", "H 3.45 -0.17 1.39", "H 2.27 0.14 -0.75", "H 1.88 1.40 0.44", "H -0.28 1.06 -0.79", "O -1.57 -2.31 -3.98", "O 0.30 -0.24 -3.29", "O 1.39 -2.26 -2.14", "O -2.13 -2.17 -0.87", "O -2.01 -0.08 -2.41", "O -0.31 -4.02 -2.65", "H -5.74 -2.13 -0.05", "H 4.18 2.23 0.12", "O -0.26 2.70 -2.67", "O 4.05 -0.73 -2.44", "H -2.22 -3.11 -0.62", "O 3.77 -4.16 -1.64", "O 2.41 1.19 -3.29", "O 4.84 1.63 -0.25", "Hf 4.35 1.37 -2.35", "Hf 2.23 -0.90 -3.54", "O 3.23 3.09 -1.68", "O -5.16 -2.12 -0.81", "H -2.93 0.86 0.88", "Hf -1.08 1.16 -3.90", "Hf -0.88 -4.07 -4.75", "O -3.49 0.84 0.10", "Hf -3.64 -0.66 -1.42", "O -2.67 3.34 -1.66"]}, "run_times": ["the ground state of a slab in VASP, in PBEsol and then r²SCAN and then HSE06, with its answer to a field (120 atoms): 1,635 s on 16 vCPUs (AMD EPYC).", "a core hole of a slab in VASP, in PBEsol and then r²SCAN and then HSE06, 6 runs (120 atoms): 1,160 to 1,849 s each on 16 vCPUs (AMD EPYC)."]}